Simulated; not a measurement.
{"formula": "PuBrCl2", "space_group": "Cc", "property": "effective masses", "method": {"name": "r²SCAN+rVV10 without spin–orbit coupling or phonons, as the bare bands' conductivity masses, averaged over each edge's carriers at 300 K", "program": "The DFT code and BoltzTraP2 26.3.1"}, "notes": ["A carrier's mass is the harmonic mean over directions.", "The distance to the next band is the least at one k-point, among the states within 0.1 eV of the edge.", "A density-of-states mass is that of one band with both spins which would hold as many carriers.", "The moments are held in their order, which a real crystal may have lost at 300 K. Another order, even of nearly the same energy, can halve or double a heavy mass.", "Values are capped at 50 mₑ. A heavier mass is only rough, and the interpolation's noise can make it far too light.", "In reality an actinide's 5f bands are much changed by spin–orbit coupling and by correlation, which are left out, so the figures for any edge that is made of them are only a rough guide.", "Coordinates of k are in the reciprocal axes of the conventional cell.", "The remaining notes are on the crystal's structure and ground state.", "A partly filled 5f shell has several states in r²SCAN, and a calculation can end in one that is up to 0.1 eV per atom above the lowest, with another gap and another ranking of the magnetic orders.", "r²SCAN puts the filled 5f levels of plutonium too high and the empty ones too low, so the real gap may be much wider than r²SCAN's, as it was by 1.5 to 2 eV in our tests of three dioxides.", "With spin–orbit coupling a gap in r²SCAN+rVV10 is usually too narrow, so it needn't be nearer the real one than the gap without.", "r²SCAN+rVV10 can choose the wrong magnetic order, or give one to a crystal that really has none."], "caution": "Some of these results are doubtful; see the notes after them.", "structure": {"cell": {"a": 6.542, "b": 11.745, "c": 7.221, "beta": 110.51}, "sites": [["Pu", "4a", 0, 0.0917, 0], ["Br", "4a", 0.2643, 0.0815, 0.7543], ["Cl", "4a", 0.2618, 0.2492, 0.2457], ["Cl", "4a", 0.2715, 0.4237, 0.7471]], "relaxed_in": "r²SCAN+rVV10", "starting_structure": "a calculated one from the Alexandria database"}, "values": {"electron_mass_mₑ": 10, "electron_masses_by_direction_mₑ": {"at 9° from c": 5.2, "along b": 14, "at 9° from the normal to the bc plane": 27}, "electron_density_of_states_mass_mₑ": 5.5, "effective_density_of_conduction_states_at_300_K_per_cm3": 3.2e+20, "conduction_bottom_at": "Γ", "distance_to_the_next_conduction_band_of_its_spin_eV": 0.02, "distance_to_the_conduction_bottom_of_the_other_spin_eV": 1.67, "hole_mass_mₑ": "over 50", "hole_masses_by_direction_mₑ": {"along c": "over 50", "along b": "over 50", "normal to the bc plane": "over 50"}, "hole_density_of_states_mass_mₑ": 24, "effective_density_of_valence_states_at_300_K_per_cm3": 3e+21, "valence_top_at": "zone-boundary point k = (0.5, 0.5, 0)", "distance_to_the_next_valence_band_of_its_spin_eV": 0.0, "distance_to_the_valence_top_of_the_other_spin_eV": 2.03}, "ground_state": {"method": "r²SCAN+rVV10", "program": "dft", "energy_above_hull_meV_per_atom": 87, "magnetic_order": "ferromagnetic"}, "notes_on_the_results": {"notes": ["Holes, whose edge lies at the zone-boundary point k = (0.5, 0.5, 0): 76 mₑ along c, 470 along b and 750 normal to the bc plane, with a harmonic mean of 180. Their density-of-states mass, that of one band with both spins which would hold as many carriers as all their valleys do, is 24.1 mₑ. At the edge's own wavevector, the next band of its spin lies 0.02 eV lower. Among the states within 0.1 eV of the edge, that vertical distance falls to zero. The other spin's edge lies about 2.03 eV lower.", "The gap of these bands, 0.85 eV, is well under HSE06's, 3.27, so their edges may be other states than the real ones, or have other shapes.", "The remaining notes are on the crystal's structure and ground state.", "The ground state's moments on plutonium are the spins alone, without the orbital moments that spin–orbit coupling brings. The real moments on plutonium, and their order, may be quite different, or they may vanish."], "on_the_method": {"known_error": "We have no test on magnets or on bands as narrow as its electrons' and holes', whose masses depend strongly on the functional, and whose real carriers often hop as small polarons."}}, "run_times": {"this_property": ["r²SCAN+rVV10 single point with band energies, 5 runs (8 atoms, 192 k-points, spin-polarised): from 2.8 min to 5.2 min (both of those: bands at 320 k-points) on 16 vCPUs (Intel Xeon), summing to 19 min.", "BoltzTraP2, band interpolation and Boltzmann transport (8 atoms, 10 bands, 205 irreducible k-points): 7 s on 4 vCPUs (Intel Xeon).", "Together these used 5.1 vCPU-hours."]}}